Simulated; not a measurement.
{"formula": "SrSc2Te4", "space_group": "Cmcm", "property": "spin–orbit splittings at the band edges", "method": {"name": "r²SCAN with spin–orbit coupling", "program": "dft", "known_error": "In our tests on 11 semiconductors with no atom heavier than tellurium, r²SCAN's split-off energies were typically 5% under the measured ones (in Carrier and Wei, arXiv:cond-mat/0403409), while its gaps are usually too narrow, and its spin splittings have had only one test against measurement (Sakano et al., arXiv:1205.3005)."}, "notes": ["The bands, and so the gap, were made self-consistent with spin–orbit coupling, with no atom moved.", "The crystal has an inversion, which with time reversal keeps every level twofold, so no band's spins are split.", "Coordinates of k are in the reciprocal axes of the conventional cell.", "The remaining notes are on the crystal's structure and ground state.", "With spin–orbit coupling a gap in r²SCAN+rVV10 is usually too narrow, so it needn't be nearer the real one than the gap without."], "caution": "The crystal's structure or ground state is in some doubt; see the notes after the results.", "values": {"r²SCAN_gap_without_the_coupling_eV": 0.36, "r²SCAN_gap_with_the_coupling_eV": 0.15, "valence_top_at": "Γ", "conduction_bottom_at": "zone-boundary point k = (0, 1, 0)", "valence_spin_splitting_meV": 0, "valence_spin_splitting_coefficient_α_eV_Å": 0, "conduction_spin_splitting_meV": 0, "conduction_spin_splitting_coefficient_α_eV_Å": 0}, "structure": {"cell": {"a": 4.253, "b": 13.859, "c": 14.584}, "sites": [["Sr", "4c", 0, 0.1129, 0.25], ["Sc", "8f", 0, 0.366, 0.067], ["Te", "4a", 0, 0, 0], ["Te", "4c", 0, 0.4365, 0.25], ["Te", "8f", 0, 0.2699, 0.6117]], "relaxed_in": "r²SCAN+rVV10", "starting_structure": "a calculated one from the Alexandria database"}, "ground_state": {"method": "r²SCAN+rVV10", "program": "dft", "energy_above_hull_meV_per_atom": 33, "magnetic_order": "none"}, "notes_on_the_results": {"notes": ["Without the coupling, the valence edge at Γ has three levels within 165 meV. With it, the second pair of levels there lies 84 meV lower than the first, and the third 568 meV lower. The closest fit to one threefold level has a split-off energy of 513 meV. That doesn't count as a value, since without the coupling another level lies 489 meV lower, and the coupling here may be strong enough to mingle the two.", "Without the coupling, the conduction edge isn't a threefold level that lies clear of the other bands, so it gets no split-off energy.", "The remaining notes are on the crystal's structure and ground state.", "The crystal lies 33 meV per atom above another structure of this formula, one from the Materials Project in space group Pnma.", "In r²SCAN+rVV10, a gap as narrow as this crystal's is often half the real one, or less."]}, "run_times": {"this_property": ["r²SCAN single point, 2 runs (14 atoms): 13 s (24 k-points) and 26 s (96 k-points) on 4 vCPUs (AMD EPYC).", "r²SCAN single point with band energies (14 atoms, 80 k-points, bands at 84 k-points): 22 s on 16 vCPUs (AMD EPYC).", "r²SCAN single point with band energies (14 atoms, 80 k-points, bands at 8 k-points): 24 s on 4 vCPUs (AMD EPYC).", "r²SCAN+SOC single point with band energies (14 atoms, 48 k-points, with a search for the band edges over many further k-points): 25 s on 16 vCPUs (AMD EPYC).", "Together these used 17 vCPU-minutes."]}}